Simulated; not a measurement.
{"formula": "Rh3SnH", "space_group": "Pm-3m", "property": "Mössbauer parameters", "of": {"nucleus": "119Sn"}, "method": {"name": "r²SCAN", "program": "dft", "known_error": "In our tests its isomer shifts missed 27 measured ones by 0.12 mm/s on average, and its splittings were typically a quarter off, and too large for tin(II)."}, "notes": ["The parameters are for atoms at rest. Velocities are for the γ ray of 23.87 keV.", "The isomer shift is against CaSnO₃ or SnO₂, from the density at the nucleus by a straight line that is fitted to the measured shifts of 27 sites. How well it ranks similar crystals hasn't been tested.", "The values leave out spin–orbit coupling."], "values": {"sites": {"Sn": {"isomer_shift_mm_per_s": 1.43, "quadrupole_splitting_mm_per_s": 0}}}, "structure": {"cell": {"a": 3.968}, "sites": [["Rh", "3c", 0, 0.5, 0.5], ["Sn", "1a", 0, 0, 0], ["H", "1b", 0.5, 0.5, 0.5]], "relaxed_in": "r²SCAN", "starting_structure": "a calculated one, made by putting other elements into a structure from the Materials Project or the Crystallography Open Database and relaxing it with the learned potential PET-OMat"}, "ground_state": {"method": "r²SCAN", "program": "dft", "energy_above_hull_meV_per_atom": 0, "magnetic_order": "none"}, "notes_on_the_results": {"notes": ["By Löwdin's projections, Sn's valence shell holds 1.35 s and 2.61 p electrons. These counts move charge from anions to cations, so they compare only between sites with like neighbours, and to about 0.03 electron. In a few test crystals an s electron was worth about +3.6 mm/s of shift, and a p electron −0.4."]}, "run_times": {"this_property": ["r²SCAN single point with electric field gradients, 2 runs (5 atoms): 5 s (3,456 k-points) and 6 s (6,912 k-points) on 4 vCPUs (AMD EPYC).", "r²SCAN single point (5 atoms, 1,372 k-points): 3 s on 4 vCPUs (AMD EPYC).", "Together these used 56 vCPU-seconds."]}}